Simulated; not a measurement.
{"formula": "La2TeO6", "space_group": "P2_1/c", "property": "refractive index and optical absorption", "method": {"name": "r²SCAN by independent particles, moved to HSE06's gap, without excitons, local fields, phonons or spin–orbit coupling", "program": "dft", "known_error": "In our tests on 54 crystals with direct gaps over 1.2 eV, it missed the refractive index measured below the gap by 3% on average, while Abbe numbers were about a quarter too high, and absorption near the edge was often only half the measured."}, "notes": ["If p, d or f levels of Te form a band edge, spin–orbit coupling mixes them, which can brighten a weak or forbidden transition, though not one that parity forbids, and can shrink the spread between polarisations. r²SCAN misplaces the f levels of La, so the transitions from or to them are unreliable.", "The remaining notes are on the crystal's structure and ground state.", "The gap in r²SCAN is typically 20 to 30% too narrow, by our tests."], "structure": {"cell": {"a": 5.629, "b": 6.231, "c": 9.324, "beta": 122.06}, "sites": [["La", "4e", 0.2821, 0.077, 0.7488], ["Te", "2a", 0, 0, 0], ["O", "4e", 0.0958, 0.0602, 0.226], ["O", "4e", 0.2126, 0.7349, 0.0744], ["O", "4e", 0.332, 0.152, 0.0465]], "relaxed_in": "r²SCAN", "starting_structure": "a calculated one from the Alexandria database"}, "values": {"refractive_index_at_long_wavelengths": 1.89, "electronic_permittivity": 3.59, "refractive_index_at_589_nm": 1.92, "refractive_index_at_589_nm_by_polarisation": {"along c": 1.9, "perpendicular to the bc plane": 1.93, "along b": 1.94}, "birefringence_at_long_wavelengths": 0.045, "birefringence_at_589_nm": 0.047, "abbe_number": 45, "onset_of_direct_absorption_at_1_per_μm_eV": 5.76, "onset_above_band_gap_eV": 0.38, "onset_of_direct_absorption_at_10_per_μm_eV": 6.23, "direct_absorption_at_589_nm_per_μm": 0, "efficiency_of_an_ideal_solar_cell_0.5_μm_thick_by_direct_absorption_percent": 0.0}, "ground_state": {"method": "r²SCAN", "program": "dft", "energy_above_hull_meV_per_atom": 41, "magnetic_order": "none"}, "notes_on_the_results": {"notes": ["Every transition is moved up by 1.14 eV, which makes the least direct gap 5.49 eV, as in HSE06. The band gap in HSE06 is 5.38 eV, and without phonons nothing is absorbed between the two.", "The transition across r²SCAN's least direct gap, at Γ, is forbidden or nearly so: its Kane energy 2|p|²/m is under 0.01 eV. The first transition at that point whose mean Kane energy is 1 eV or more lies 0.59 eV higher.", "Some polarisation reaches 1 per μm at 5.71 eV, and at 5.85 eV all of them do, a spread of 0.13 eV. The first polarisation lies at 3° from c and the last along b, 90° apart.", "Up to 12 eV, the mean ε₂, smoothed by 0.1 eV, has peaks of 5.7 at 9.5 eV and 7.4 at 10.4 eV.", "The onsets share the error of HSE06's gap. In our tests on crystals other than halides to which it gave 4 to 6 eV, HSE06 missed 14 measured band gaps by 0.4 eV on average, nearly always too narrow, and 28 edges of absorption by as much, either way.", "The remaining notes are on the crystal's structure and ground state.", "The crystal lies 41 meV per atom above another structure of this formula, one from the Materials Project in space group P2_12_12_1."]}, "run_times": {"this_property": ["HSE06 single point with band energies (18 atoms, 24 k-points, bands at 5 k-points): 28 s on 16 vCPUs (Intel Xeon).", "r²SCAN single point with independent-particle optics (18 atoms, 60 k-points, 180 bands, k·p interpolation between the k-points): 2.5 min on 4 vCPUs (Intel Xeon).", "r²SCAN single point with independent-particle optics (18 atoms, 60 k-points, 1 k-point for the optics, 81 empty bands): 45 s on 4 vCPUs (Intel Xeon).", "Together these used 20 vCPU-minutes."]}}